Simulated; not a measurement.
{"formula": "Sr(NO3)2", "space_group": "Pa-3", "property": "relaxed structure and ground state", "method": {"name": "r²SCAN+D3", "program": "dft", "in_general": "The crystal is relaxed with density functional theory in a plane-wave PAW code, using r²SCAN+D3, with spin. That is r²SCAN, a meta-GGA functional, with the D3(BJ) correction for dispersion forces. DFT starts from a learned potential's guess (PET-MAD or PET-OMat) where that lies near the starting structure, and from the starting structure too where the guess goes far. A few collinear magnetic orders are tried wherever a moment survives, and the relaxation keeps the starting symmetry unless such an order lowers it. All this is at 0 K, for perfectly ordered crystals, without zero-point energy, spin–orbit coupling or a Hubbard U. D3 adds an attraction between pairs of atoms, whose strength goes by their elements and their numbers of neighbours. It is used with Becke–Johnson damping and without its three-body term. D4 has one, but its pair terms differ too, since they depend on charges and have other fitted numbers. In the binding between layers, chains or molecules, that difference outweighed the triples in about half of 38 crystals that we compared. For some elements the pairs' strength can change abruptly with the number of neighbours, which put steps of up to 75 meV per atom in the energies of their measured crystals as we scaled the cells. Such steps turned up with Cr, Mn, Fe, Co, Ni, Ge, Mo, Tc, Ru, Pd, In, Sn, W, Re, Tl and Pb, though seldom with some of them."}, "structure": {"cell": {"a": 7.727}, "sites": [["Sr", "4a", 0, 0, 0], ["N", "8c", 0.3421, 0.3421, 0.3421], ["O", "24d", 0.0258, 0.7288, 0.7809]], "relaxed_in": "r²SCAN+D3", "starting_structure": "a measured one from the Crystallography Open Database", "before_relaxation": {"space_group": "Pa-3", "cell": {"a": 7.781}, "sites": [["Sr", "4a", 0, 0, 0], ["N", "8c", 0.3451, 0.3451, 0.3451], ["O", "24d", 0.0246, 0.7262, 0.785]]}}, "values": {"volume_Å3_per_atom": 12.82, "density_g_per_cm3": 3.05, "formation_energy_eV_per_atom": -1.207, "band_gap_eV": 4.4, "least_direct_gap_eV": 4.4, "magnetic_order": "none"}, "measured": ["Measured at an unlisted temperature: a = 7.781 Å (Nowotny and Heger, Acta Crystallographica C, 1983; COD 9011344). The relaxed volume is 2.1% smaller. In the measured cell, the relaxed fractional coordinates put every atom within 0.04 Å of its measured place."], "notes_on_the_results": {"notes": ["Relaxed Sr(NO₃)₂: space group Pa-3, 36 atoms in the primitive cell, 12.82 Å³ per atom, 3.05 g/cm³", "Neighbours: Sr has 12 O (6 at 2.70 and 6 at 2.81 Å) [distorted SrO₁₂ cuboctahedron]. N has 3 O at 1.25 Å. O has 1 N at 1.25 Å and 2 Sr at 2.70 and 2.81 Å.", "Formation energy: −1.207 eV per atom, from fcc Sr (space group Fm-3m, ferromagnetic in r²SCAN+D3, unlike the real metal; the moments lower it by about 8 meV per atom), N₂ molecules and O₂ molecules.", "Magnetism: no moments survive from a start with parallel spins.", "Band gap (r²SCAN+D3): 4.40 eV, direct, at Γ."]}, "run_times": {"this_calculation": ["The learned potential PET-MAD, first guess at the structure, which DFT may not use (36 atoms): 12 s on 4 vCPUs (Intel Xeon).", "r²SCAN+D3 single point (36 atoms, 3×3×3 k-mesh, spin-polarised): 32 s on 4 vCPUs (AMD EPYC).", "r²SCAN+D3 single point (36 atoms, 5×5×5 k-mesh): 5 s on 16 vCPUs (AMD EPYC).", "r²SCAN+D3 relaxation (36 atoms, 3×3×3 k-mesh, 7 steps): 26 s on 16 vCPUs (Intel Xeon).", "r²SCAN+D3 single point with band energies (36 atoms, 3×3×3 k-mesh, bands at 22 k-points): 14 s on 16 vCPUs (Intel Xeon).", "r²SCAN+D3 single point with band energies (36 atoms, 3×3×3 k-mesh, bands at 2 k-points): 7 s on 4 vCPUs (AMD EPYC).", "s-dftd3, D3 dispersion energies at several volumes (36 atoms): 1 s on 4 vCPUs (AMD EPYC).", "Together these used 15 vCPU-minutes."]}}